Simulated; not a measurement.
{"material": "amorphous Sc₀.₉Si₀.₁O₁.₅₅ on GaN", "family": "amorphous insulators on GaN and silicon carbide", "design": {"channel": "GaN", "host": "Sc", "guest": "Si", "share": 0.1, "nitrogen": 0}, "what": "one periodic stack of amorphous Sc₀.₉Si₀.₁O₁.₅₅ and GaN(0001), with two interfaces", "formula": "Ga120Sc40H18N120O77Si4", "method": "Quenched from the melt with the learned potential PET-MAD, and partly relaxed in r²SCAN with the channel's inner planes held. The barriers use this stack's line-up, HSE06 edges for the channel, and dielectric-dependent PBE0 edges for the vibrating glass. The channel is two mirrored halves, whose backs are capped with hydrogen and face each other across a gap.", "check_against_measurements": {"summary": "Barriers for holes were compared with 18 photoemission values from three groups, mostly of simple oxides on GaN. A change of insulator within one group's values was 0.63 eV off, against 1.03 eV for predicting no change, but among the metal oxides alone it was hardly better than predicting no change. Barriers for electrons failed the same check (1.6 eV off, no better than no change), and oxynitrides, the interface's own dipole and the other properties are unchecked.", "properties": {"barrier for holes": {"bar": "missed, with an error in a change of 0.63 eV, where 0.5 was allowed and predicting no change gives 1.03", "least_change_taken_as_resolved": "0.65 eV"}}, "failed": {"barrier for electrons": "an error in a change of 1.63 eV, against a bar of 0.50 and 1.60 for predicting no change"}}, "caveats": ["The hybrid's gaps of these glasses can miss those of real films by about 2 eV either way. Silica's is 9.9 eV against a measured 8.9 (Afanas'ev and Stesmans, 2000), and MgO's barriers on GaN are 2.3 eV for holes and 0.1 for electrons, against a measured 1.2 and 2.8 (Supardan and colleagues, 2019)."], "caution": "Some of these results are doubtful; see the notes after them.", "quench_ps": 13.8, "barriers_ev": {"electrons": 2.668, "holes": 0.345}, "r2scan_gap_at_one_k_point_ev": 2.128, "largest_force_left_ev_angstrom": 0.194, "structure_from_learned_potential": {"lattice_angstrom": [[9.567, 5.524, 0.0], [-9.567, 5.524, 0.0], [0.0, 0.0, 46.701]], "sites_fractional": [["Ga", 0.0044, 0.5027, 0.6], ["Ga", 0.1681, 0.838, 0.6005], ["Ga", 0.0033, 0.0085, 0.6005], ["Ga", 0.1684, 0.3391, 0.6002], ["Ga", 0.335, 0.6709, 0.6003], ["Ga", 0.3378, 0.175, 0.5976], ["Ga", 0.5022, 0.5012, 0.6034], ["Ga", 0.6716, 0.8364, 0.6023], ["Ga", 0.4955, 0.9976, 0.6015], ["Ga", 0.6691, 0.3387, 0.5997], ["Ga", 0.8338, 0.6695, 0.593], ["Ga", 0.8244, 0.1664, 0.6031], ["N", 0.1688, 0.6699, 0.5866], ["N", 0.333, 0.0035, 0.5865], ["N", 0.1679, 0.1736, 0.5859], ["N", 0.3376, 0.5053, 0.5879], ["N", 0.5036, 0.8334, 0.5876], ["N", 0.507, 0.343, 0.5856], ["N", 0.666, 0.6677, 0.5868], ["N", 0.8336, 0.0051, 0.5877], ["N", 0.6611, 0.1667, 0.5876], ["N", 0.8404, 0.5051, 0.5862], ["N", 0.0015, 0.8384, 0.5873], ["N", 0.9957, 0.3311, 0.588], ["Ga", 0.1672, 0.667, 0.5449], ["Ga", 0.3341, 0.0006, 0.5449], ["Ga", 0.1667, 0.1679, 0.5446], ["Ga", 0.3345, 0.5008, 0.5456], ["Ga", 0.5008, 0.8334, 0.5455], ["Ga", 0.5013, 0.3354, 0.5446], ["Ga", 0.664, 0.6665, 0.5446], ["Ga", 0.8331, 0.001, 0.5458], ["Ga", 0.6659, 0.1659, 0.5456], ["Ga", 0.8342, 0.4989, 0.544], ["Ga", 0.0023, 0.836, 0.5444], ["Ga", 0.9989, 0.3317, 0.5456], ["N", 0.0, 0.5, 0.5315], ["N", 0.1667, 0.8333, 0.5315], ["N", 0.0, 0.0, 0.5315], ["N", 0.1667, 0.3333, 0.5315], ["N", 0.3333, 0.6667, 0.5315], ["N", 0.3333, 0.1667, 0.5315], ["N", 0.5, 0.5, 0.5315], ["N", 0.6667, 0.8333, 0.5315], ["N", 0.5, 0.0, 0.5315], ["N", 0.6667, 0.3333, 0.5315], ["N", 0.8333, 0.6667, 0.5315], ["N", 0.8333, 0.1667, 0.5315], ["Ga", 0.0, 0.5, 0.4896], ["Ga", 0.1667, 0.8333, 0.4896], ["Ga", 0.0, 0.0, 0.4896], ["Ga", 0.1667, 0.3333, 0.4896], ["Ga", 0.3333, 0.6667, 0.4896], ["Ga", 0.3333, 0.1667, 0.4896], ["Ga", 0.5, 0.5, 0.4896], ["Ga", 0.6667, 0.8333, 0.4896], ["Ga", 0.5, 0.0, 0.4896], ["Ga", 0.6667, 0.3333, 0.4896], ["Ga", 0.8333, 0.6667, 0.4896], ["Ga", 0.8333, 0.1667, 0.4896], ["N", 0.1667, 0.6667, 0.4759], ["N", 0.3333, 1.0, 0.4759], ["N", 0.1667, 0.1667, 0.4759], ["N", 0.3333, 0.5, 0.4759], ["N", 0.5, 0.8333, 0.4759], ["N", 0.5, 0.3333, 0.4759], ["N", 0.6667, 0.6667, 0.4759], ["N", 0.8333, 1.0, 0.4759], ["N", 0.6667, 0.1667, 0.4759], ["N", 0.8333, 0.5, 0.4759], ["N", 0.0, 0.8333, 0.4759], ["N", 1.0, 0.3333, 0.4759], ["Ga", 0.1667, 0.6667, 0.434], ["Ga", 0.3333, 1.0, 0.434], ["Ga", 0.1667, 0.1667, 0.434], ["Ga", 0.3333, 0.5, 0.434], ["Ga", 0.5, 0.8333, 0.434], ["Ga", 0.5, 0.3333, 0.434], ["Ga", 0.6667, 0.6667, 0.434], ["Ga", 0.8333, 1.0, 0.434], ["Ga", 0.6667, 0.1667, 0.434], ["Ga", 0.8333, 0.5, 0.434], ["Ga", 0.0, 0.8333, 0.434], ["Ga", 1.0, 0.3333, 0.434], ["N", 0.0, 0.5, 0.4203], ["N", 0.1667, 0.8333, 0.4203], ["N", 0.0, 0.0, 0.4203], ["N", 0.1667, 0.3333, 0.4203], ["N", 0.3333, 0.6667, 0.4203], ["N", 0.3333, 0.1667, 0.4203], ["N", 0.5, 0.5, 0.4203], ["N", 0.6667, 0.8333, 0.4203], ["N", 0.5, 0.0, 0.4203], ["N", 0.6667, 0.3333, 0.4203], ["N", 0.8333, 0.6667, 0.4203], ["N", 0.8333, 0.1667, 0.4203], ["Ga", 0.0, 0.5, 0.3783], ["Ga", 0.1667, 0.8333, 0.3783], ["Ga", 0.0, 0.0, 0.3783], ["Ga", 0.1667, 0.3333, 0.3783], ["Ga", 0.3333, 0.6667, 0.3783], ["Ga", 0.3333, 0.1667, 0.3783], ["Ga", 0.5, 0.5, 0.3783], ["Ga", 0.6667, 0.8333, 0.3783], ["Ga", 0.5, 0.0, 0.3783], ["Ga", 0.6667, 0.3333, 0.3783], ["Ga", 0.8333, 0.6667, 0.3783], ["Ga", 0.8333, 0.1667, 0.3783], ["N", 0.1667, 0.6667, 0.3646], ["N", 0.3333, 1.0, 0.3646], ["N", 0.1667, 0.1667, 0.3646], ["N", 0.3333, 0.5, 0.3646], ["N", 0.5, 0.8333, 0.3646], ["N", 0.5, 0.3333, 0.3646], ["N", 0.6667, 0.6667, 0.3646], ["N", 0.8333, 1.0, 0.3646], ["N", 0.6667, 0.1667, 0.3646], ["N", 0.8333, 0.5, 0.3646], ["N", 0.0, 0.8333, 0.3646], ["N", 1.0, 0.3333, 0.3646], ["H", 0.3333, 1.0, 0.3428], ["H", 0.1667, 0.1667, 0.3428], ["H", 0.3333, 0.5, 0.3428], ["H", 0.5, 0.8333, 0.3428], ["H", 0.6667, 0.6667, 0.3428], ["H", 0.6667, 0.1667, 0.3428], ["H", 0.8333, 0.5, 0.3428], ["H", 0.0, 0.8333, 0.3428], ["H", 1.0, 0.3333, 0.3428], ["Ga", 0.0012, 0.5017, 0.0075], ["Ga", 0.1657, 0.8332, 0.9994], ["Ga", 0.999, 0.9979, 0.9996], ["Ga", 0.1679, 0.335, 0.998], ["Ga", 0.337, 0.6678, 0.9998], ["Ga", 0.3323, 0.167, 0.0011], ["Ga", 0.5041, 0.4989, 0.0013], ["Ga", 0.6708, 0.8371, 0.0011], ["Ga", 0.4993, 0.9986, 0.9992], ["Ga", 0.6698, 0.3378, 0.9987], ["Ga", 0.8365, 0.6743, 0.9999], ["Ga", 0.8309, 0.1631, 0.997], ["N", 0.1701, 0.6677, 0.014], ["N", 0.331, 0.9981, 0.0137], ["N", 0.1647, 0.1677, 0.0133], ["N", 0.3339, 0.4991, 0.013], ["N", 0.5012, 0.8343, 0.0139], ["N", 0.5023, 0.3322, 0.0143], ["N", 0.6693, 0.6691, 0.0147], ["N", 0.8365, 0.0036, 0.0137], ["N", 0.6694, 0.1698, 0.0124], ["N", 0.8346, 0.504, 0.0134], ["N", 0.0024, 0.8353, 0.0143], ["N", 0.9987, 0.3323, 0.0126], ["Ga", 0.1692, 0.669, 0.0564], ["Ga", 0.3333, 0.9998, 0.0554], ["Ga", 0.1663, 0.1666, 0.0552], ["Ga", 0.3332, 0.4996, 0.0552], ["Ga", 0.5005, 0.8339, 0.0556], ["Ga", 0.5003, 0.3329, 0.0558], ["Ga", 0.6671, 0.6674, 0.0559], ["Ga", 0.8341, 0.0007, 0.0554], ["Ga", 0.6673, 0.1671, 0.0546], ["Ga", 0.8312, 0.5003, 0.0562], ["Ga", 0.0005, 0.834, 0.0557], ["Ga", 0.9997, 0.3305, 0.0557], ["N", 0.0, 0.5, 0.0693], ["N", 0.1667, 0.8333, 0.0693], ["N", 0.0, 0.0, 0.0693], ["N", 0.1667, 0.3333, 0.0693], ["N", 0.3333, 0.6667, 0.0693], ["N", 0.3333, 0.1667, 0.0693], ["N", 0.5, 0.5, 0.0693], ["N", 0.6667, 0.8333, 0.0693], ["N", 0.5, 0.0, 0.0693], ["N", 0.6667, 0.3333, 0.0693], ["N", 0.8333, 0.6667, 0.0693], ["N", 0.8333, 0.1667, 0.0693], ["Ga", 0.0, 0.5, 0.1112], ["Ga", 0.1667, 0.8333, 0.1112], ["Ga", 0.0, 0.0, 0.1112], ["Ga", 0.1667, 0.3333, 0.1112], ["Ga", 0.3333, 0.6667, 0.1112], ["Ga", 0.3333, 0.1667, 0.1112], ["Ga", 0.5, 0.5, 0.1112], ["Ga", 0.6667, 0.8333, 0.1112], ["Ga", 0.5, 0.0, 0.1112], ["Ga", 0.6667, 0.3333, 0.1112], ["Ga", 0.8333, 0.6667, 0.1112], ["Ga", 0.8333, 0.1667, 0.1112], ["N", 0.1667, 0.6667, 0.1249], ["N", 0.3333, 1.0, 0.1249], ["N", 0.1667, 0.1667, 0.1249], ["N", 0.3333, 0.5, 0.1249], ["N", 0.5, 0.8333, 0.1249], ["N", 0.5, 0.3333, 0.1249], ["N", 0.6667, 0.6667, 0.1249], ["N", 0.8333, 1.0, 0.1249], ["N", 0.6667, 0.1667, 0.1249], ["N", 0.8333, 0.5, 0.1249], ["N", 0.0, 0.8333, 0.1249], ["N", 1.0, 0.3333, 0.1249], ["Ga", 0.1667, 0.6667, 0.1668], ["Ga", 0.3333, 1.0, 0.1668], ["Ga", 0.1667, 0.1667, 0.1668], ["Ga", 0.3333, 0.5, 0.1668], ["Ga", 0.5, 0.8333, 0.1668], ["Ga", 0.5, 0.3333, 0.1668], ["Ga", 0.6667, 0.6667, 0.1668], ["Ga", 0.8333, 1.0, 0.1668], ["Ga", 0.6667, 0.1667, 0.1668], ["Ga", 0.8333, 0.5, 0.1668], ["Ga", 0.0, 0.8333, 0.1668], ["Ga", 1.0, 0.3333, 0.1668], ["N", 0.0, 0.5, 0.1805], ["N", 0.1667, 0.8333, 0.1805], ["N", 0.0, 0.0, 0.1805], ["N", 0.1667, 0.3333, 0.1805], ["N", 0.3333, 0.6667, 0.1805], ["N", 0.3333, 0.1667, 0.1805], ["N", 0.5, 0.5, 0.1805], ["N", 0.6667, 0.8333, 0.1805], ["N", 0.5, 0.0, 0.1805], ["N", 0.6667, 0.3333, 0.1805], ["N", 0.8333, 0.6667, 0.1805], ["N", 0.8333, 0.1667, 0.1805], ["Ga", 0.0, 0.5, 0.2225], ["Ga", 0.1667, 0.8333, 0.2225], ["Ga", 0.0, 0.0, 0.2225], ["Ga", 0.1667, 0.3333, 0.2225], ["Ga", 0.3333, 0.6667, 0.2225], ["Ga", 0.3333, 0.1667, 0.2225], ["Ga", 0.5, 0.5, 0.2225], ["Ga", 0.6667, 0.8333, 0.2225], ["Ga", 0.5, 0.0, 0.2225], ["Ga", 0.6667, 0.3333, 0.2225], ["Ga", 0.8333, 0.6667, 0.2225], ["Ga", 0.8333, 0.1667, 0.2225], ["N", 0.1667, 0.6667, 0.2362], ["N", 0.3333, 1.0, 0.2362], ["N", 0.1667, 0.1667, 0.2362], ["N", 0.3333, 0.5, 0.2362], ["N", 0.5, 0.8333, 0.2362], ["N", 0.5, 0.3333, 0.2362], ["N", 0.6667, 0.6667, 0.2362], ["N", 0.8333, 1.0, 0.2362], ["N", 0.6667, 0.1667, 0.2362], ["N", 0.8333, 0.5, 0.2362], ["N", 0.0, 0.8333, 0.2362], ["N", 1.0, 0.3333, 0.2362], ["H", 0.3333, 1.0, 0.258], ["H", 0.1667, 0.1667, 0.258], ["H", 0.3333, 0.5, 0.258], ["H", 0.5, 0.8333, 0.258], ["H", 0.6667, 0.6667, 0.258], ["H", 0.6667, 0.1667, 0.258], ["H", 0.8333, 0.5, 0.258], ["H", 0.0, 0.8333, 0.258], ["H", 1.0, 0.3333, 0.258], ["Sc", 0.5895, 0.9057, 0.7258], ["Sc", 0.2228, 0.2192, 0.8253], ["O", 0.2342, 0.4178, 0.739], ["O", 0.6103, 0.4412, 0.8103], ["O", 0.8405, 0.8462, 0.6899], ["O", 0.3327, 0.1776, 0.9614], ["O", 0.6662, 0.357, 0.9587], ["O", 0.0185, 0.4919, 0.6402], ["O", 0.1482, 0.3188, 0.9587], ["O", 0.9583, 0.3231, 0.7478], ["O", 0.6773, 0.8418, 0.9616], ["Sc", 0.9848, 0.3023, 0.9318], ["O", 0.864, 0.5365, 0.8527], ["Sc", 0.6657, 0.1323, 0.8887], ["O", 0.8605, 0.5726, 0.7846], ["O", 0.5318, 0.5173, 0.9624], ["Sc", 0.157, 0.1522, 0.941], ["O", 0.775, 0.1373, 0.6419], ["O", 0.1865, 0.3809, 0.6405], ["O", 0.0039, 0.1493, 0.9121], ["O", 0.1842, 0.8009, 0.9021], ["O", 0.9997, 0.9838, 0.9594], ["Sc", 0.6095, 0.0282, 0.8257], ["O", 0.3693, 0.1584, 0.7409], ["O", 0.0965, 0.4526, 0.8576], ["Sc", 0.015, 0.7632, 0.7752], ["O", 0.8407, 0.1533, 0.9576], ["Sc", 0.7024, 0.5422, 0.937], ["Sc", 0.8852, 0.7114, 0.7079], ["O", 0.917, 0.8621, 0.8483], ["Sc", 0.1548, 0.6934, 0.7167], ["Sc", 0.4, 0.0788, 0.7058], ["Sc", 0.2704, 0.2593, 0.7564], ["O", 0.1734, 0.2912, 0.791], ["O", 0.4523, 0.9365, 0.6387], ["Sc", 0.5287, 0.5468, 0.8253], ["O", 0.4496, 0.9599, 0.7959], ["O", 0.1378, 0.7929, 0.9609], ["Sc", 0.9379, 0.252, 0.8369], ["Sc", 0.3112, 0.9969, 0.8866], ["O", 0.5214, 0.5144, 0.6427], ["O", 0.489, 0.0086, 0.9608], ["O", 0.9916, 0.6215, 0.6919], ["O", 0.6693, 0.2293, 0.7879], ["O", 0.6405, 0.6398, 0.858], ["O", 0.0452, 0.1593, 0.8473], ["Sc", 0.0103, 0.8182, 0.9308], ["O", 0.2644, 0.5844, 0.8115], ["O", 0.8449, 0.6851, 0.9607], ["O", 0.8063, 0.7255, 0.7443], ["O", 0.1768, 0.8112, 0.8005], ["Sc", 0.3006, 0.9829, 0.8223], ["O", 0.4496, 0.7514, 0.7539], ["Sc", 0.9164, 0.9554, 0.7468], ["O", 0.0213, 0.1748, 0.6822], ["Sc", 0.4278, 0.5813, 0.735], ["Sc", 0.8067, 0.8857, 0.8165], ["O", 0.5657, 0.1711, 0.6764], ["O", 0.8321, 0.3003, 0.6874], ["O", 0.0817, 0.1383, 0.737], ["Sc", 0.5185, 0.3364, 0.6614], ["O", 0.6965, 0.3776, 0.6377], ["O", 0.3213, 0.4198, 0.8409], ["O", 0.3514, 0.2211, 0.6347], ["Sc", 0.2126, 0.7032, 0.9349], ["O", 0.4993, 0.1437, 0.9042], ["Si", 0.1599, 0.502, 0.6553], ["O", 0.6405, 0.881, 0.8413], ["O", 0.2901, 0.6637, 0.6434], ["O", 0.3089, 0.8492, 0.6885], ["O", 0.1616, 0.6278, 0.7571], ["O", 0.1593, 0.5002, 0.6894], ["O", 0.3743, 0.6533, 0.8653], ["O", 0.7413, 0.2029, 0.8491], ["O", 0.4438, 0.9989, 0.8536], ["O", 0.7049, 0.8293, 0.6402], ["Sc", 0.8126, 0.1854, 0.7729], ["O", 0.8145, 0.0781, 0.8077], ["Sc", 0.817, 0.9746, 0.9314], ["Si", 0.2577, 0.5293, 0.8454], ["O", 0.6691, 0.9575, 0.9019], ["Sc", 0.3168, 0.7507, 0.7851], ["Sc", 0.7868, 0.4258, 0.8145], ["O", 0.3448, 0.6723, 0.9598], ["Sc", 0.577, 0.7664, 0.8768], ["O", 0.8729, 0.6099, 0.9084], ["Sc", 0.5184, 0.6715, 0.9454], ["Sc", 0.1152, 0.4351, 0.7764], ["Sc", 0.6413, 0.6793, 0.6711], ["Sc", 0.8561, 0.0019, 0.6653], ["O", 0.0751, 0.5129, 0.9238], ["O", 0.4881, 0.4637, 0.7551], ["O", 0.5347, 0.7049, 0.702], ["Sc", 0.959, 0.4987, 0.8871], ["O", 0.5127, 0.0336, 0.7342], ["O", 0.7654, 0.0036, 0.7488], ["Si", 0.7079, 0.1565, 0.6734], ["O", 0.1724, 0.0317, 0.9107], ["O", 0.8419, 0.3024, 0.9018], ["O", 0.0259, 0.0352, 0.6389], ["Sc", 0.0566, 0.3, 0.7154], ["Sc", 0.8268, 0.6868, 0.8714], ["Sc", 0.4791, 0.1253, 0.7703], ["O", 0.1755, 0.8273, 0.6394], ["O", 0.7164, 0.544, 0.6839], ["Sc", 0.035, 0.0225, 0.8771], ["O", 0.6529, 0.7033, 0.7982], ["O", 0.9448, 0.3636, 0.8032], ["Sc", 0.6807, 0.5755, 0.7726], ["O", 0.3475, 0.2238, 0.6873], ["O", 0.6937, 0.0184, 0.6889], ["O", 0.0762, 0.8096, 0.7328], ["O", 0.9577, 0.91, 0.7853], ["O", 0.6083, 0.6507, 0.9122], ["Sc", 0.499, 0.1723, 0.9454], ["Si", 0.3084, 0.8272, 0.6539], ["Sc", 0.1881, 0.1953, 0.6611], ["O", 0.8901, 0.8651, 0.9047], ["O", 0.2192, 0.0515, 0.854], ["O", 0.3307, 0.147, 0.7985], ["Sc", 0.8497, 0.4667, 0.669]]}, "structure_after_r2scan": {"lattice_angstrom": [[9.567, 5.524, 0.0], [-9.567, 5.524, 0.0], [0.0, 0.0, 46.701]], "sites_fractional": [["Ga", 0.0052, 0.5007, 0.6017], ["Ga", 0.1693, 0.8361, 0.6017], ["Ga", 0.0045, 0.0071, 0.6007], ["Ga", 0.1692, 0.3382, 0.6012], ["Ga", 0.336, 0.6704, 0.6007], ["Ga", 0.3379, 0.172, 0.5985], ["Ga", 0.5027, 0.4988, 0.6033], ["Ga", 0.6709, 0.833, 0.6026], ["Ga", 0.4965, 0.9965, 0.6016], ["Ga", 0.6703, 0.3362, 0.6002], ["Ga", 0.8341, 0.6681, 0.594], ["Ga", 0.8242, 0.1624, 0.6035], ["N", 0.1685, 0.6677, 0.5872], ["N", 0.333, 0.0008, 0.5866], ["N", 0.1695, 0.174, 0.5862], ["N", 0.3376, 0.5042, 0.5882], ["N", 0.5039, 0.8324, 0.5877], ["N", 0.5073, 0.3399, 0.5859], ["N", 0.6662, 0.6654, 0.5867], ["N", 0.8337, 0.0022, 0.5878], ["N", 0.6624, 0.1644, 0.5876], ["N", 0.842, 0.5041, 0.5868], ["N", 0.003, 0.8366, 0.5876], ["N", 0.996, 0.3296, 0.5887], ["Ga", 0.1669, 0.6667, 0.5455], ["Ga", 0.3339, 0.0002, 0.5453], ["Ga", 0.1671, 0.1683, 0.545], ["Ga", 0.3343, 0.5006, 0.5458], ["Ga", 0.5008, 0.8332, 0.5457], ["Ga", 0.5012, 0.3349, 0.545], ["Ga", 0.6642, 0.6663, 0.5448], ["Ga", 0.833, 0.0007, 0.5461], ["Ga", 0.6659, 0.1656, 0.5458], ["Ga", 0.8346, 0.499, 0.5445], ["Ga", 0.0024, 0.8356, 0.5448], ["Ga", 0.9989, 0.3316, 0.5461], ["N", 0.0, 0.5, 0.5315], ["N", 0.1667, 0.8333, 0.5315], ["N", 0.0, 0.0, 0.5315], ["N", 0.1667, 0.3333, 0.5315], ["N", 0.3333, 0.6667, 0.5315], ["N", 0.3333, 0.1667, 0.5315], ["N", 0.5, 0.5, 0.5315], ["N", 0.6667, 0.8333, 0.5315], ["N", 0.5, 0.0, 0.5315], ["N", 0.6667, 0.3333, 0.5315], ["N", 0.8333, 0.6667, 0.5315], ["N", 0.8333, 0.1667, 0.5315], ["Ga", 0.0, 0.5, 0.4896], ["Ga", 0.1667, 0.8333, 0.4896], ["Ga", 0.0, 0.0, 0.4896], ["Ga", 0.1667, 0.3333, 0.4896], ["Ga", 0.3333, 0.6667, 0.4896], ["Ga", 0.3333, 0.1667, 0.4896], ["Ga", 0.5, 0.5, 0.4896], ["Ga", 0.6667, 0.8333, 0.4896], ["Ga", 0.5, 0.0, 0.4896], ["Ga", 0.6667, 0.3333, 0.4896], ["Ga", 0.8333, 0.6667, 0.4896], ["Ga", 0.8333, 0.1667, 0.4896], ["N", 0.1667, 0.6667, 0.4759], ["N", 0.3333, 1.0, 0.4759], ["N", 0.1667, 0.1667, 0.4759], ["N", 0.3333, 0.5, 0.4759], ["N", 0.5, 0.8333, 0.4759], ["N", 0.5, 0.3333, 0.4759], ["N", 0.6667, 0.6667, 0.4759], ["N", 0.8333, 1.0, 0.4759], ["N", 0.6667, 0.1667, 0.4759], ["N", 0.8333, 0.5, 0.4759], ["N", 0.0, 0.8333, 0.4759], ["N", 1.0, 0.3333, 0.4759], ["Ga", 0.1667, 0.6667, 0.434], ["Ga", 0.3333, 1.0, 0.434], ["Ga", 0.1667, 0.1667, 0.434], ["Ga", 0.3333, 0.5, 0.434], ["Ga", 0.5, 0.8333, 0.434], ["Ga", 0.5, 0.3333, 0.434], ["Ga", 0.6667, 0.6667, 0.434], ["Ga", 0.8333, 1.0, 0.434], ["Ga", 0.6667, 0.1667, 0.434], ["Ga", 0.8333, 0.5, 0.434], ["Ga", 0.0, 0.8333, 0.434], ["Ga", 1.0, 0.3333, 0.434], ["N", 0.0, 0.5, 0.4203], ["N", 0.1667, 0.8333, 0.4203], ["N", 0.0, 0.0, 0.4203], ["N", 0.1667, 0.3333, 0.4203], ["N", 0.3333, 0.6667, 0.4203], ["N", 0.3333, 0.1667, 0.4203], ["N", 0.5, 0.5, 0.4203], ["N", 0.6667, 0.8333, 0.4203], ["N", 0.5, 0.0, 0.4203], ["N", 0.6667, 0.3333, 0.4203], ["N", 0.8333, 0.6667, 0.4203], ["N", 0.8333, 0.1667, 0.4203], ["Ga", 0.0, 0.5, 0.3783], ["Ga", 0.1667, 0.8333, 0.3783], ["Ga", 0.0, 0.0, 0.3783], ["Ga", 0.1667, 0.3333, 0.3783], ["Ga", 0.3333, 0.6667, 0.3783], ["Ga", 0.3333, 0.1667, 0.3783], ["Ga", 0.5, 0.5, 0.3783], ["Ga", 0.6667, 0.8333, 0.3783], ["Ga", 0.5, 0.0, 0.3783], ["Ga", 0.6667, 0.3333, 0.3783], ["Ga", 0.8333, 0.6667, 0.3783], ["Ga", 0.8333, 0.1667, 0.3783], ["N", 0.1667, 0.6667, 0.3646], ["N", 0.3333, 1.0, 0.3646], ["N", 0.1667, 0.1667, 0.3646], ["N", 0.3333, 0.5, 0.3646], ["N", 0.5, 0.8333, 0.3646], ["N", 0.5, 0.3333, 0.3646], ["N", 0.6667, 0.6667, 0.3646], ["N", 0.8333, 1.0, 0.3646], ["N", 0.6667, 0.1667, 0.3646], ["N", 0.8333, 0.5, 0.3646], ["N", 0.0, 0.8333, 0.3646], ["N", 1.0, 0.3333, 0.3646], ["H", 0.3333, 1.0, 0.3428], ["H", 0.1667, 0.1667, 0.3428], ["H", 0.3333, 0.5, 0.3428], ["H", 0.5, 0.8333, 0.3428], ["H", 0.6667, 0.6667, 0.3428], ["H", 0.6667, 0.1667, 0.3428], ["H", 0.8333, 0.5, 0.3428], ["H", 0.0, 0.8333, 0.3428], ["H", 1.0, 0.3333, 0.3428], ["Ga", 0.9989, 0.4996, 0.0065], ["Ga", 0.1636, 0.8292, 0.9983], ["Ga", 0.996, 0.9948, 0.0], ["Ga", 0.1641, 0.3317, 0.9975], ["Ga", 0.3347, 0.6651, 0.9982], ["Ga", 0.3285, 0.1641, 0.0008], ["Ga", 0.5008, 0.4971, 0.0007], ["Ga", 0.6658, 0.831, 0.0008], ["Ga", 0.4972, 0.9971, 0.9995], ["Ga", 0.6647, 0.3325, 0.9986], ["Ga", 0.8342, 0.6708, 0.0001], ["Ga", 0.8275, 0.1595, 0.9977], ["N", 0.1688, 0.6649, 0.0136], ["N", 0.328, 0.9956, 0.0135], ["N", 0.162, 0.1656, 0.0134], ["N", 0.331, 0.4969, 0.0126], ["N", 0.4978, 0.831, 0.0136], ["N", 0.4987, 0.33, 0.014], ["N", 0.6665, 0.6651, 0.0147], ["N", 0.8318, 0.9983, 0.0139], ["N", 0.6666, 0.1672, 0.0129], ["N", 0.8311, 0.4995, 0.0133], ["N", 0.0013, 0.8322, 0.0142], ["N", 0.996, 0.3299, 0.0127], ["Ga", 0.1692, 0.6687, 0.0558], ["Ga", 0.3326, 0.9994, 0.0551], ["Ga", 0.166, 0.1665, 0.0551], ["Ga", 0.3328, 0.4995, 0.0547], ["Ga", 0.4998, 0.8333, 0.0552], ["Ga", 0.4998, 0.3328, 0.0555], ["Ga", 0.6667, 0.6668, 0.0558], ["Ga", 0.8333, 0.9998, 0.0553], ["Ga", 0.6668, 0.1668, 0.0547], ["Ga", 0.831, 0.4998, 0.0559], ["Ga", 0.0007, 0.8337, 0.0554], ["Ga", 0.9995, 0.3306, 0.0554], ["N", 0.0, 0.5, 0.0693], ["N", 0.1667, 0.8333, 0.0693], ["N", 0.0, 0.0, 0.0693], ["N", 0.1667, 0.3333, 0.0693], ["N", 0.3333, 0.6667, 0.0693], ["N", 0.3333, 0.1667, 0.0693], ["N", 0.5, 0.5, 0.0693], ["N", 0.6667, 0.8333, 0.0693], ["N", 0.5, 0.0, 0.0693], ["N", 0.6667, 0.3333, 0.0693], ["N", 0.8333, 0.6667, 0.0693], ["N", 0.8333, 0.1667, 0.0693], ["Ga", 0.0, 0.5, 0.1112], ["Ga", 0.1667, 0.8333, 0.1112], ["Ga", 0.0, 0.0, 0.1112], ["Ga", 0.1667, 0.3333, 0.1112], ["Ga", 0.3333, 0.6667, 0.1112], ["Ga", 0.3333, 0.1667, 0.1112], ["Ga", 0.5, 0.5, 0.1112], ["Ga", 0.6667, 0.8333, 0.1112], ["Ga", 0.5, 0.0, 0.1112], ["Ga", 0.6667, 0.3333, 0.1112], ["Ga", 0.8333, 0.6667, 0.1112], ["Ga", 0.8333, 0.1667, 0.1112], ["N", 0.1667, 0.6667, 0.1249], ["N", 0.3333, 1.0, 0.1249], ["N", 0.1667, 0.1667, 0.1249], ["N", 0.3333, 0.5, 0.1249], ["N", 0.5, 0.8333, 0.1249], ["N", 0.5, 0.3333, 0.1249], ["N", 0.6667, 0.6667, 0.1249], ["N", 0.8333, 1.0, 0.1249], ["N", 0.6667, 0.1667, 0.1249], ["N", 0.8333, 0.5, 0.1249], ["N", 0.0, 0.8333, 0.1249], ["N", 1.0, 0.3333, 0.1249], ["Ga", 0.1667, 0.6667, 0.1668], ["Ga", 0.3333, 1.0, 0.1668], ["Ga", 0.1667, 0.1667, 0.1668], ["Ga", 0.3333, 0.5, 0.1668], ["Ga", 0.5, 0.8333, 0.1668], ["Ga", 0.5, 0.3333, 0.1668], ["Ga", 0.6667, 0.6667, 0.1668], ["Ga", 0.8333, 1.0, 0.1668], ["Ga", 0.6667, 0.1667, 0.1668], ["Ga", 0.8333, 0.5, 0.1668], ["Ga", 0.0, 0.8333, 0.1668], ["Ga", 1.0, 0.3333, 0.1668], ["N", 0.0, 0.5, 0.1805], ["N", 0.1667, 0.8333, 0.1805], ["N", 0.0, 0.0, 0.1805], ["N", 0.1667, 0.3333, 0.1805], ["N", 0.3333, 0.6667, 0.1805], ["N", 0.3333, 0.1667, 0.1805], ["N", 0.5, 0.5, 0.1805], ["N", 0.6667, 0.8333, 0.1805], ["N", 0.5, 0.0, 0.1805], ["N", 0.6667, 0.3333, 0.1805], ["N", 0.8333, 0.6667, 0.1805], ["N", 0.8333, 0.1667, 0.1805], ["Ga", 0.0, 0.5, 0.2225], ["Ga", 0.1667, 0.8333, 0.2225], ["Ga", 0.0, 0.0, 0.2225], ["Ga", 0.1667, 0.3333, 0.2225], ["Ga", 0.3333, 0.6667, 0.2225], ["Ga", 0.3333, 0.1667, 0.2225], ["Ga", 0.5, 0.5, 0.2225], ["Ga", 0.6667, 0.8333, 0.2225], ["Ga", 0.5, 0.0, 0.2225], ["Ga", 0.6667, 0.3333, 0.2225], ["Ga", 0.8333, 0.6667, 0.2225], ["Ga", 0.8333, 0.1667, 0.2225], ["N", 0.1667, 0.6667, 0.2362], ["N", 0.3333, 1.0, 0.2362], ["N", 0.1667, 0.1667, 0.2362], ["N", 0.3333, 0.5, 0.2362], ["N", 0.5, 0.8333, 0.2362], ["N", 0.5, 0.3333, 0.2362], ["N", 0.6667, 0.6667, 0.2362], ["N", 0.8333, 1.0, 0.2362], ["N", 0.6667, 0.1667, 0.2362], ["N", 0.8333, 0.5, 0.2362], ["N", 0.0, 0.8333, 0.2362], ["N", 1.0, 0.3333, 0.2362], ["H", 0.3333, 1.0, 0.258], ["H", 0.1667, 0.1667, 0.258], ["H", 0.3333, 0.5, 0.258], ["H", 0.5, 0.8333, 0.258], ["H", 0.6667, 0.6667, 0.258], ["H", 0.6667, 0.1667, 0.258], ["H", 0.8333, 0.5, 0.258], ["H", 0.0, 0.8333, 0.258], ["H", 1.0, 0.3333, 0.258], ["Sc", 0.5266, 0.8639, 0.7198], ["Sc", 0.1782, 0.2054, 0.828], ["O", 0.152, 0.3637, 0.738], ["O", 0.5351, 0.409, 0.8072], ["O", 0.8284, 0.8208, 0.6886], ["O", 0.322, 0.1693, 0.9612], ["O", 0.6528, 0.3455, 0.9588], ["O", 0.0259, 0.4922, 0.6421], ["O", 0.1371, 0.3119, 0.9586], ["O", 0.8678, 0.2496, 0.7502], ["O", 0.6649, 0.8232, 0.9616], ["Sc", 0.9684, 0.2925, 0.9318], ["O", 0.7947, 0.4978, 0.8549], ["Sc", 0.6491, 0.1068, 0.8912], ["O", 0.787, 0.5252, 0.7845], ["O", 0.5239, 0.5155, 0.9618], ["Sc", 0.145, 0.1448, 0.9405], ["O", 0.7737, 0.1257, 0.6421], ["O", 0.1905, 0.3806, 0.6416], ["O", 0.9855, 0.137, 0.9127], ["O", 0.1615, 0.7904, 0.9026], ["O", 0.992, 0.9792, 0.9604], ["Sc", 0.5414, 0.0007, 0.8255], ["O", 0.3203, 0.1295, 0.7408], ["O", 0.0676, 0.4578, 0.8622], ["Sc", 0.9521, 0.7091, 0.7766], ["O", 0.8309, 0.1443, 0.9587], ["Sc", 0.6961, 0.5317, 0.9378], ["Sc", 0.8781, 0.6933, 0.7093], ["O", 0.8633, 0.8391, 0.8523], ["Sc", 0.1468, 0.6743, 0.7229], ["Sc", 0.3995, 0.083, 0.7079], ["Sc", 0.2091, 0.2249, 0.7582], ["O", 0.124, 0.2747, 0.7933], ["O", 0.4575, 0.9414, 0.6391], ["Sc", 0.4649, 0.5271, 0.8227], ["O", 0.3767, 0.9218, 0.7938], ["O", 0.1362, 0.7831, 0.9602], ["Sc", 0.8695, 0.1954, 0.8311], ["Sc", 0.2814, 0.9831, 0.886], ["O", 0.5227, 0.5046, 0.6423], ["O", 0.4894, 0.0099, 0.9614], ["O", 0.9859, 0.5993, 0.6951], ["O", 0.6021, 0.1818, 0.7942], ["O", 0.6021, 0.6357, 0.8518], ["O", 0.998, 0.1394, 0.8482], ["Sc", 0.0026, 0.8055, 0.9302], ["O", 0.2747, 0.5978, 0.8211], ["O", 0.8406, 0.6757, 0.9612], ["O", 0.7761, 0.6904, 0.7441], ["O", 0.1083, 0.7566, 0.8048], ["Sc", 0.2239, 0.9444, 0.822], ["O", 0.3443, 0.7104, 0.7414], ["Sc", 0.8461, 0.9026, 0.7529], ["O", 0.0206, 0.1511, 0.6839], ["Sc", 0.344, 0.5351, 0.7259], ["Sc", 0.7385, 0.835, 0.8196], ["O", 0.5738, 0.17, 0.6781], ["O", 0.8405, 0.2807, 0.6881], ["O", 0.0109, 0.0864, 0.742], ["Sc", 0.5246, 0.332, 0.6619], ["O", 0.7025, 0.3681, 0.638], ["O", 0.2777, 0.3996, 0.8471], ["O", 0.3506, 0.2084, 0.6359], ["Sc", 0.2001, 0.6848, 0.9322], ["O", 0.4758, 0.1121, 0.9034], ["Si", 0.1719, 0.5077, 0.6564], ["O", 0.5833, 0.8602, 0.842], ["O", 0.298, 0.6682, 0.6431], ["O", 0.3239, 0.8558, 0.6895], ["O", 0.0903, 0.5767, 0.7625], ["O", 0.1913, 0.519, 0.6902], ["O", 0.3374, 0.6267, 0.8783], ["O", 0.6909, 0.1589, 0.8504], ["O", 0.3741, 0.9643, 0.8498], ["O", 0.6993, 0.8169, 0.6403], ["Sc", 0.6961, 0.1015, 0.7667], ["O", 0.7516, 0.0342, 0.8034], ["Sc", 0.8083, 0.9638, 0.9333], ["Si", 0.2295, 0.5202, 0.8534], ["O", 0.6466, 0.9273, 0.9042], ["Sc", 0.2503, 0.7089, 0.7892], ["Sc", 0.722, 0.3903, 0.8161], ["O", 0.3404, 0.6642, 0.9583], ["Sc", 0.5453, 0.7501, 0.8769], ["O", 0.8561, 0.5994, 0.9085], ["Sc", 0.5114, 0.6622, 0.9415], ["Sc", 0.0262, 0.3786, 0.7758], ["Sc", 0.6343, 0.6652, 0.672], ["Sc", 0.8545, 0.9832, 0.6653], ["O", 0.0445, 0.4999, 0.9255], ["O", 0.4177, 0.4403, 0.7507], ["O", 0.5089, 0.6793, 0.7007], ["Sc", 0.9211, 0.476, 0.8862], ["O", 0.5124, 0.0439, 0.7379], ["O", 0.6796, 0.9261, 0.7475], ["Si", 0.7068, 0.1425, 0.6736], ["O", 0.151, 0.0202, 0.9107], ["O", 0.8149, 0.2808, 0.9035], ["O", 0.0264, 0.0327, 0.6388], ["Sc", 0.9782, 0.2272, 0.7184], ["Sc", 0.7709, 0.6589, 0.8746], ["Sc", 0.417, 0.102, 0.7738], ["O", 0.1798, 0.8275, 0.6407], ["O", 0.7097, 0.524, 0.6841], ["Sc", 0.9985, 0.0047, 0.8781], ["O", 0.5908, 0.6746, 0.7941], ["O", 0.8949, 0.3522, 0.8076], ["Sc", 0.6128, 0.5385, 0.7702], ["O", 0.356, 0.2299, 0.6882], ["O", 0.6872, 0.0026, 0.6893], ["O", 0.0531, 0.7784, 0.7368], ["O", 0.8941, 0.8537, 0.79], ["O", 0.6077, 0.6266, 0.909], ["Sc", 0.4858, 0.1622, 0.9442], ["Si", 0.3154, 0.8315, 0.655], ["Sc", 0.1917, 0.1943, 0.6624], ["O", 0.8724, 0.8526, 0.9082], ["O", 0.174, 0.0364, 0.8543], ["O", 0.2622, 0.1149, 0.7977], ["Sc", 0.8492, 0.451, 0.6711]]}, "definitions": "The barrier for holes is the channel's valence edge less the insulator's, and that for electrons is the insulator's conduction edge less the channel's. By our own rule, the glass's valence edge passes over one filled level for every 20 anions, which in oxides usually puts it 0.2 to 0.7 eV under the highest, and with nitrogen can put it further. Its conduction edge passes over up to as many empty levels that are spread over fewer than ten atoms.", "notes_on_the_results": {"known_limit": "Against 12 measured cases on GaN and SiC, ten of this method's conduction edges were within about 0.8 eV, as often high as low. MgO's was about 3 eV too low, and that of an oxide of Al and Ti 1.5 eV too high. So a change in the barrier for electrons between insulators was no better than predicting none. "}, "run_times": ["r²SCAN and HSE06 on the channel's crystal (4 atoms): 11 s on 16 vCPUs (Intel Xeon).", "melt, quench and vibrations of the glass with PET-MAD, 6 runs (107 atoms): 1,843 to 2,151 s each on 4 vCPUs (AMD EPYC).", "r²SCAN relaxation of the glass in the DFT code, 6 runs (107 atoms): 164 to 900 s each on 16 vCPUs (AMD EPYC, Intel Xeon).", "levels of the glass in the DFT code, once with HSE06 and twice with dielectric-dependent PBE0, 6 runs (107 atoms): 231 to 603 s each on 16 vCPUs (AMD EPYC, Intel Xeon).", "melt and quench of the insulator on the channel with PET-MAD, 10 runs (289 atoms): 643 to 1,403 s each on 16 vCPUs (AMD EPYC, Intel Xeon).", "r²SCAN relaxation of the stack in the DFT code, 10 runs (379 atoms): 439 to 1,582 s each on 16 vCPUs (AMD EPYC, Intel Xeon)."]}